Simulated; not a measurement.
{"subject": "A step of wet etching: the Si–Si bond of Si(OH)₃–SiH₃, attacked in water by H₃PO₄, with 3 further water molecules", "context": "The cluster is a free molecule that stands for one site of silicon, with no lattice to hold it. The etchant is met in hot phosphoric acid. Clusters and etchants are crossed systematically, so this needn't be a workable etch, and one step's rate isn't a film's etch rate.", "cluster_smiles": "O[Si:1](O)(O)[SiH3:2]", "etchant_smiles": "[OH:3]P(O)(O)=O", "numbered_atoms": "1 is the centre, 2 leaves it, and 3 or an atom like it attacks. Protons on N, O, S and halogens are free to move, so the names are of the starting forms.", "total_charge": 0, "method": {"search": "A learned potential (OrbMol-v2), with a correction for the solvent that we fitted to DFT, searched at random for the complexes, intermediates and saddles, with protons passing directly or by way of the other molecules. It kept only paths on which the named etchant breaks the named bond, though a water may bind the centre too, and which leave the cluster's other bonds whole. So an attack by another of the molecules, on another bond or on a capping group may be faster. Most of that search ran on a quicker network that we taught to copy the potential, which then refined the lowest. All structures are closed shells, so no path by way of radicals, or of the solid's own electrons and holes, was searched.", "structures_and_vibrations": "B3LYP-D4 in PySCF, in a C-PCM continuum of water with SMD's radii (but at least 2 Å for metals), then converged the lowest candidates, followed each saddle downhill to both its ends by relaxations in short steps, and gave the vibrations, by differences of its forces. Its basis is def2-SVP on H to F, and def2-TZVP on heavier atoms without the main groups' f functions, with diffuse functions on N, chalcogens and halogens. Every structure, vibration and energy here is from DFT or beyond. ", "energies": "Final energies are single points by PySCF, in the def2-TZVPD basis with density fitting, in SMD's continuum of water at 25 °C, with SMD18's radii for Br and I and at least 2 Å for each metal. Elements past Kr have def2's scalar-relativistic core potentials, and there is no other relativity, no spin–orbit coupling and no counterpoise correction. The second continuum is C-PCM, with 1.2 times the van der Waals radii (1.32 Å for H, and at least 2.4 Å for metals) and no surface tensions. The values in a vacuum are on the same structures. There most ions with two or more negative charges don't bind their last electrons, which only the basis holds in. CCSD(T) is a composite estimate of its basis limit in a vacuum, with ωB97M-V's solvation energy added: Hartree–Fock in quadruple zeta, MP2's correlation extrapolated from triple and quadruple zeta (both by PySCF), and Psi4's DLPNO-CCSD(T) less its local MP2 in triple zeta, with its normal cut-offs, but for a tight one on pairs and looser ones on triples. The bases are jun-cc-pV(n+d)Z for H, B to F and Al to Cl, cc-pwCVnZ for the d block, and aug-cc-pwCVnZ less its highest diffuse shell for the heavier p block, with core potentials from Cu on. The d block's outer cores and the heavier p block's d shells are correlated, and other cores are frozen. On 14 small reactions of ours, the local approximation was 0.014 eV (0.6% of their mean size) from canonical CCSD(T) on average, and at most 0.04 eV (3%), and bound every complex a little too weakly.", "charges_and_bond_orders": "Charges, Wiberg's bond orders (both in intrinsic atomic orbitals) and frontier levels are ωB97M-V's in SMD. Atoms are numbered by their lines in that point's own structure, and angles are in degrees.", "free_energies": "A free energy adds to each method's energy the zero-point and thermal terms of a rigid rotor and harmonic oscillator, with Grimme's free-rotor entropy for soft modes, at 1 mol/L. Each state is the lowest arrangement that was found for it, with no symmetry number or entropy of conformers, so values are for one bond. Changes of conformer and of hydrogen bonds, the moves of protons away from an intermediate's centre or within the reactants' and products' complexes, and a metal's uptake of water are all taken to be fast.", "barriers_and_rates": "The barrier is the largest rise in free energy along the path, from the separate reactants, their complex, or any intermediate that is reached before that rise's top. B3LYP-D4, with estimated thermal terms, judges which minima off the path are so reached. But where such a minimum seemed deep enough to raise the barrier, and its way in lay within about 30 kJ/mol of that top, ωB97M-V at 25 °C settles it for all methods. Every method's barrier is along the path that is lowest by ωB97M-V, which needn't be its own lowest. Rates are Eyring's, with no tunnelling or recrossing. The continuum is that of pure water at 25 °C at every temperature, which is a rough stand-in for a hot or concentrated bath, and its own entropy is counted in the energy. Bringing molecules together costs a gas's entropy here, so a barrier from the separate reactants probably grows too fast with temperature, by roughly 15 kJ/mol in 100 K, and these rates give no reliable activation energy."}, "known_errors": "These calculations missed their check against measurements, in every method. On 31 measured rates of molecules in water, ωB97M-V's barriers are 13 kJ/mol (17%) off on average, which is over a hundredfold in rate. It orders 49 of 53 clearly different pairs of molecules' rates rightly, but its differences are about as far off as the measured ones are large. Against 19 etch rates of Si, Ge and their compounds, each taken as one site's barrier, it's 27 kJ/mol (30%) off, and orders only 16 of 21 clear pairs rightly, so it doesn't predict selectivities. Its 22 activation energies are 30 kJ/mol (51%) too low on average. No molecule tested an oxidation, fluoride's attack on Si, or any bond of Si or Ge but Si–O, and nothing tested HfO₂, ZrO₂, a low-k film or any III–V compound but AlN. For Si–Si and Si–H bonds, ωB97M-V's barriers are 4 kJ/mol (5%) off on average against five etch rates of silicon, in baths with no oxidant. In our own tests, three new searches in place of the one, with an earlier and less thorough way of following them up, moved 102 barriers by 4 kJ/mol (6%) on average, 13 of them by over 10, and by at most 26. Converging and vibrating the structures again in a triple-zeta basis on every atom moved 21 smaller cases' barriers by 1.2 kJ/mol (1.4%) on average, and by at most 4. The forces leave out the grid's response. Adding it, on a finer grid, moved 34 structures' free energies by 0.3 kJ/mol on average (0.4% of a typical barrier), and by at most 3.", "separate_reactants": {"about": "The zero of every level is the cluster alone at 1 mol/L, and the etchant together with its waters at 1 mol/L, each in the continuum.", "cluster": {"centre": "Si2", "centre's_charge": 1.56, "centre's_neighbours": [{"atoms": "Si2–Si5", "group": "SiH₃, which leaves", "length_ang": 2.341, "bond_order": 0.9, "charge": 0.3}, {"atoms": "Si2–O1", "group": "OH", "length_ang": 1.649, "bond_order": 0.74, "charge": -0.91, "hydrogen_bonds_accepted": 0, "angle_from_the_leaving_atom": 114}, {"atoms": "Si2–O3", "group": "OH", "length_ang": 1.648, "bond_order": 0.76, "charge": -0.91, "hydrogen_bonds_accepted": 0, "angle_from_the_leaving_atom": 105}, {"atoms": "Si2–O4", "group": "OH", "length_ang": 1.649, "bond_order": 0.74, "charge": -0.91, "hydrogen_bonds_accepted": 0, "angle_from_the_leaving_atom": 114}], "highest_filled_eV": -10.131, "lowest_empty_eV": 0.69}, "etchant_with_its_waters": {"molecules": "H₃PO₄ + 3 H₂O", "highest_filled_eV": -11.023, "imaginary_modes_counted_as_real_per_cm": ["14i"]}}, "mechanism": "associative: the centre takes a new group, and the bond breaks afterwards", "lowest_path_found": [{"point": "the reactants' complex", "molecules": "Si₂H₆O₃ + H₃PO₄ + 3 H₂O", "free_energy_at_25_C_kJ_per_mol": {"ωB97M-V": 19.7, "PBE0-D3(BJ)": 12.0, "r²SCAN-D4": 11.1, "LC-ωPBE-D3(BJ)": 20.8, "ωB97M-V in C-PCM": 10.5}, "energy_without_thermal_terms_by_ωB97M-V_kJ_per_mol": -51.6, "centre": "Si2", "centre's_charge": 1.51, "centre's_neighbours": [{"atoms": "Si2–Si5", "group": "SiH₃, which leaves", "length_ang": 2.338, "bond_order": 0.92, "charge": 0.33}, {"atoms": "Si2–O1", "group": "OH", "length_ang": 1.665, "bond_order": 0.69, "charge": -0.89, "hydrogen_bonds_accepted": 1, "angle_from_the_leaving_atom": 112}, {"atoms": "Si2–O3", "group": "OH", "length_ang": 1.643, "bond_order": 0.78, "charge": -0.93, "hydrogen_bonds_accepted": 0, "angle_from_the_leaving_atom": 108}, {"atoms": "Si2–O4", "group": "OH", "length_ang": 1.644, "bond_order": 0.78, "charge": -0.93, "hydrogen_bonds_accepted": 0, "angle_from_the_leaving_atom": 109}]}, {"point": "saddle 1", "what": "Between the two ends of its descents, Si2–O10 forms.", "unstable_mode_per_cm": "41, which isn't imaginary", "that_mode_mostly_changes": ["Si2–O10"], "free_energy_at_25_C_kJ_per_mol": {"ωB97M-V": 53.4, "PBE0-D3(BJ)": 51.1, "r²SCAN-D4": 48.3, "LC-ωPBE-D3(BJ)": 54.9, "ωB97M-V in C-PCM": 46.2}, "energy_without_thermal_terms_by_ωB97M-V_kJ_per_mol": -18.9, "centre": "Si2", "centre's_charge": 1.52, "centre's_neighbours": [{"atoms": "Si2–Si5", "group": "SiH₃, which leaves", "length_ang": 2.34, "bond_order": 0.89, "charge": 0.3}, {"atoms": "Si2–O1", "group": "OH", "length_ang": 1.724, "bond_order": 0.63, "charge": -0.95, "hydrogen_bonds_accepted": 0, "angle_from_the_leaving_atom": 101}, {"atoms": "Si2–O3", "group": "OH", "length_ang": 1.683, "bond_order": 0.68, "charge": -0.87, "hydrogen_bonds_accepted": 1, "angle_from_the_leaving_atom": 120}, {"atoms": "Si2–O4", "group": "OH", "length_ang": 1.687, "bond_order": 0.68, "charge": -0.87, "hydrogen_bonds_accepted": 1, "angle_from_the_leaving_atom": 120}, {"atoms": "Si2–O10", "group": "O(P)", "length_ang": 2.03, "bond_order": 0.31, "charge": -0.98, "hydrogen_bonds_accepted": 0, "angle_from_the_leaving_atom": 79}]}, {"point": "intermediate 1", "what": "an adduct", "molecules": "Si₂H₉PO₇ + 3 H₂O", "free_energy_at_25_C_kJ_per_mol": {"ωB97M-V": 50.8, "PBE0-D3(BJ)": 48.7, "r²SCAN-D4": 45.9, "LC-ωPBE-D3(BJ)": 52.5, "ωB97M-V in C-PCM": 43.7}, "energy_without_thermal_terms_by_ωB97M-V_kJ_per_mol": -19.0, "centre": "Si2", "centre's_charge": 1.52, "centre's_neighbours": [{"atoms": "Si2–Si5", "group": "SiH₃, which leaves", "length_ang": 2.339, "bond_order": 0.89, "charge": 0.3}, {"atoms": "Si2–O1", "group": "OH", "length_ang": 1.723, "bond_order": 0.63, "charge": -0.95, "hydrogen_bonds_accepted": 0, "angle_from_the_leaving_atom": 101}, {"atoms": "Si2–O3", "group": "OH", "length_ang": 1.682, "bond_order": 0.68, "charge": -0.87, "hydrogen_bonds_accepted": 1, "angle_from_the_leaving_atom": 120}, {"atoms": "Si2–O4", "group": "OH", "length_ang": 1.687, "bond_order": 0.68, "charge": -0.87, "hydrogen_bonds_accepted": 1, "angle_from_the_leaving_atom": 119}, {"atoms": "Si2–O10", "group": "O(P)", "length_ang": 2.038, "bond_order": 0.31, "charge": -0.98, "hydrogen_bonds_accepted": 0, "angle_from_the_leaving_atom": 79}]}, {"point": "saddle 2", "what": "Between the two ends of its descents, Si2–Si5 breaks, H14 moves from O1 to Si5, H21 moves from O8 to O11 and H24 moves from O11 to O1.", "unstable_mode_per_cm": "72i", "that_mode_mostly_changes": ["Si2–Si5"], "free_energy_at_25_C_kJ_per_mol": {"ωB97M-V": 97.9, "PBE0-D3(BJ)": 94.5, "r²SCAN-D4": 91.7, "LC-ωPBE-D3(BJ)": 113.7, "ωB97M-V in C-PCM": 101.4}, "energy_without_thermal_terms_by_ωB97M-V_kJ_per_mol": 35.7, "centre": "Si2", "centre's_charge": 1.89, "centre's_neighbours": [{"atoms": "Si2–Si5", "group": "SiH₃, which leaves", "length_ang": 3.339, "bond_order": 0.19, "charge": -0.29}, {"atoms": "Si2–O1", "group": "OH", "length_ang": 1.656, "bond_order": 0.7, "charge": -0.86, "hydrogen_bonds_accepted": 1, "angle_from_the_leaving_atom": 78}, {"atoms": "Si2–O3", "group": "OH", "length_ang": 1.643, "bond_order": 0.73, "charge": -0.88, "hydrogen_bonds_accepted": 1, "angle_from_the_leaving_atom": 80}, {"atoms": "Si2–O4", "group": "OH", "length_ang": 1.631, "bond_order": 0.77, "charge": -0.9, "hydrogen_bonds_accepted": 0, "angle_from_the_leaving_atom": 80}, {"atoms": "Si2–O9", "group": "O(P)", "length_ang": 1.666, "bond_order": 0.63, "charge": -0.97, "hydrogen_bonds_accepted": 0, "angle_from_the_leaving_atom": 179}], "other_changing_bonds": [{"atoms": "O8–H21", "length_ang": 1.423, "bond_order": 0.25}, {"atoms": "O11–H21", "length_ang": 1.066, "bond_order": 0.58}]}, {"point": "the products' complex", "molecules": "SiH₅PO₇ + SiH₄ + 3 H₂O", "free_energy_at_25_C_kJ_per_mol": {"ωB97M-V": -99.7, "PBE0-D3(BJ)": -83.0, "r²SCAN-D4": -95.0, "LC-ωPBE-D3(BJ)": -88.0, "ωB97M-V in C-PCM": -101.5}, "energy_without_thermal_terms_by_ωB97M-V_kJ_per_mol": -157.8, "centre": "Si2", "centre's_charge": 1.96, "centre's_neighbours": [{"atoms": "Si2–Si5", "group": "SiH₄, which leaves", "length_ang": 4.275, "bond_order": 0, "charge": 0.57}, {"atoms": "Si2–O1", "group": "OH", "length_ang": 1.626, "bond_order": 0.76, "charge": -0.91, "hydrogen_bonds_accepted": 0}, {"atoms": "Si2–O3", "group": "OH", "length_ang": 1.619, "bond_order": 0.79, "charge": -0.93, "hydrogen_bonds_accepted": 0}, {"atoms": "Si2–O4", "group": "OH", "length_ang": 1.621, "bond_order": 0.78, "charge": -0.93, "hydrogen_bonds_accepted": 0}, {"atoms": "Si2–O10", "group": "O(P)", "length_ang": 1.669, "bond_order": 0.63, "charge": -0.98, "hydrogen_bonds_accepted": 0}]}], "barrier": {"at_25_C_kJ_per_mol": {"ωB97M-V": 97.9, "PBE0-D3(BJ)": 94.5, "r²SCAN-D4": 91.7, "LC-ωPBE-D3(BJ)": 113.7, "ωB97M-V in C-PCM": 101.4}, "range_over_the_methods_kJ_per_mol": 22.0, "that_range_as_percent_of_ωB97M-V's_barrier": 22, "by_ωB97M-V_it_runs": "from the separate reactants to saddle 2", "its_parts_by_ωB97M-V_kJ_per_mol": {"energy_in_a_vacuum": -26.8, "the_continuum": 62.5, "zero_point_energy": 4.7, "thermal_enthalpy": -3.8, "minus_T_times_entropy": 61.4}, "the_same_rise_by_the_structures'_B3LYP-D4_kJ_per_mol": 103.4}, "rates": [{"celsius": 25, "barrier_by_ωB97M-V_kJ_per_mol": 97.9, "log10_of_the_rate_per_second_with_1_mol_per_L_of_etchant": {"ωB97M-V": -4.4, "PBE0-D3(BJ)": -3.8, "r²SCAN-D4": -3.3, "LC-ωPBE-D3(BJ)": -7.1, "ωB97M-V in C-PCM": -5.0}, "log10_of_the_dilute_rate_constant_from_the_separate_reactants_by_ωB97M-V_L_per_mol_s": -4.4}, {"celsius": 80, "barrier_by_ωB97M-V_kJ_per_mol": 109.6, "log10_of_the_rate_per_second_with_1_mol_per_L_of_etchant": {"ωB97M-V": -3.3, "PBE0-D3(BJ)": -2.8, "r²SCAN-D4": -2.4, "LC-ωPBE-D3(BJ)": -5.7, "ωB97M-V in C-PCM": -3.9}}, {"celsius": 160, "barrier_by_ωB97M-V_kJ_per_mol": 126.8, "log10_of_the_rate_per_second_with_1_mol_per_L_of_etchant": {"ωB97M-V": -2.3, "PBE0-D3(BJ)": -1.9, "r²SCAN-D4": -1.6, "LC-ωPBE-D3(BJ)": -4.2, "ωB97M-V in C-PCM": -2.8}}], "net_reaction": {"about": "That bond's reaction with the neutral reagent, between separate molecules in the continuum with no explicit water, each at 1 mol/L but for water, which is pure. Against eight measured equilibria, ωB97M-V's net reactions are 28 kJ/mol (109%) too favourable for the four in which HF replaces a borate's OH, and 6 (47%) off on average for the rest.", "smiles": "O=P(O)(O)O + O[Si](O)(O)[SiH3] >> O=P(O)(O)O[Si](O)(O)O + [SiH4]", "free_energy_at_25_C_kJ_per_mol": {"ωB97M-V": -122.2, "PBE0-D3(BJ)": -102.9, "r²SCAN-D4": -116.1, "LC-ωPBE-D3(BJ)": -110.3, "CCSD(T)": -120.0, "ωB97M-V in C-PCM": -128.1}, "energy_without_thermal_terms_by_ωB97M-V_kJ_per_mol": -126.8}, "other_saddles_or_held_points": {"about": "These are the structures' own B3LYP-D4 energies, with no thermal terms, above the reactants' complex. None is on the paths above.", "list": [{"between": ["the reactants' complex", "an adduct"], "is_a_saddle": true, "energy_kJ_per_mol": 65.7, "changing_bonds_ang": ["O–H 1.18", "Si–O 1.97", "O–H 1.24"]}, {"between": ["the products' complex", "an intermediate with the bond broken and a new group on the centre"], "is_a_saddle": true, "energy_kJ_per_mol": 108.4, "changing_bonds_ang": ["Si–H 2.66"]}, {"between": ["an intermediate with the bond broken and a new group on the centre", "an adduct"], "is_a_saddle": true, "energy_kJ_per_mol": 110.5, "changing_bonds_ang": ["O–H 1.56", "Si–Si 3.11", "O–H 1.02"]}]}, "starts_in_the_search": 8246, "doubts": ["Some of these results are doubtful; see the notes after them."], "series": ["Si–SiH₃, with OH or SiH₃ on the centre, in which what changes is the number of SiH₃ groups on the centre", "Si–SiH₃, with H or OH on the centre, in which what changes is the number of OH groups on the centre", "Si–SiH₃, with OH or F on the centre, in which what changes is the number of F groups on the centre", "M(OH)₃–M′H₃, in which what changes is the elements M and M′", "Si(OH)₃ bound to a larger piece of Si or SiGe, in which what changes is the group that leaves", "Si(OH)₃ bound to a substituted Si, in which what changes is the group that leaves", "Si(OH)₃ bound to a dopant, in which what changes is the group that leaves", "Si(OH)₃–SiH₃ with each etchant"], "structures_ang": {"the separate cluster": ["O -1.732 -1.015 0.006", "Si -0.203 -0.495 -0.323", "O 0.936 -1.598 0.124", "O -0.298 -0.325 -1.960", "Si 0.374 1.481 0.791", "H -1.951 -1.254 0.920", "H 0.886 -2.505 -0.220", "H 0.492 -0.037 -2.441", "H 0.319 1.281 2.263", "H -0.574 2.564 0.421", "H 1.750 1.904 0.418"], "the reactants' complex": ["O 0.682 -1.314 -0.421", "Si 1.787 -0.144 -0.848", "O 1.050 0.959 -1.817", "O 2.321 0.506 0.565", "Si 3.611 -1.043 -2.000", "O -0.193 -1.417 1.998", "P -0.733 -0.037 2.506", "O -0.656 -0.108 4.079", "O -2.265 0.047 2.196", "O 0.058 1.125 2.011", "O -2.778 0.469 -0.315", "O -1.580 -1.570 -1.737", "O -0.804 2.302 -0.323", "H -0.135 -1.440 -0.996", "H 0.359 1.526 -1.391", "H 1.616 0.793 1.195", "H 4.259 -2.102 -1.183", "H 3.157 -1.646 -3.281", "H 4.619 0.008 -2.302", "H 0.163 -1.419 1.041", "H -1.135 -0.841 4.506", "H -2.519 0.178 1.217", "H -3.676 0.772 -0.521", "H -2.178 1.249 -0.446", "H -2.093 -0.842 -1.312", "H -1.528 -1.333 -2.676", "H -0.902 3.266 -0.331", "H -0.507 2.056 0.586"], "saddle 1": ["O -0.821 0.620 3.225", "Si -0.583 0.148 1.584", "O -0.014 1.667 1.136", "O -2.197 -0.171 1.208", "Si 0.916 -1.631 1.832", "O 0.968 -0.918 -2.493", "P -0.271 -0.211 -1.849", "O -0.271 1.296 -2.303", "O -1.497 -0.855 -2.538", "O -0.260 -0.352 -0.357", "O -3.375 -1.282 -0.921", "O 1.633 2.357 -0.856", "O 3.120 0.116 -1.496", "H -1.005 -0.093 3.851", "H 0.005 2.283 1.884", "H -2.795 -0.008 1.954", "H 2.219 -1.290 1.194", "H 0.410 -2.869 1.180", "H 1.207 -1.974 3.255", "H 1.860 -0.568 -2.132", "H 0.459 1.835 -1.860", "H -2.974 -0.909 -0.088", "H -3.498 -2.229 -0.752", "H -2.305 -1.064 -1.903", "H 1.110 2.180 -0.028", "H 1.874 3.296 -0.844", "H 2.745 0.980 -1.204", "H 3.339 -0.354 -0.675"], "intermediate 1": ["O -0.821 0.622 3.228", "Si -0.584 0.151 1.588", "O -0.014 1.668 1.138", "O -2.197 -0.167 1.209", "Si 0.914 -1.629 1.830", "O 0.967 -0.917 -2.497", "P -0.271 -0.209 -1.851", "O -0.270 1.297 -2.305", "O -1.498 -0.852 -2.540", "O -0.259 -0.351 -0.360", "O -3.372 -1.288 -0.919", "O 1.633 2.356 -0.856", "O 3.120 0.113 -1.495", "H -1.007 -0.092 3.855", "H 0.008 2.286 1.886", "H -2.796 -0.005 1.954", "H 2.217 -1.287 1.193", "H 0.407 -2.865 1.174", "H 1.204 -1.977 3.252", "H 1.859 -0.570 -2.135", "H 0.459 1.836 -1.860", "H -2.971 -0.913 -0.087", "H -3.488 -2.237 -0.749", "H -2.303 -1.065 -1.904", "H 1.110 2.179 -0.028", "H 1.876 3.294 -0.843", "H 2.744 0.978 -1.204", "H 3.335 -0.357 -0.673"], "saddle 2": ["O 0.395 -0.895 1.744", "Si 0.420 0.473 0.810", "O -1.049 1.084 0.398", "O 1.620 1.540 1.098", "Si -0.579 1.682 3.758", "O 1.408 -0.683 -3.032", "P 0.844 -1.288 -1.716", "O 1.613 -2.507 -1.325", "O 0.931 -0.149 -0.649", "O -0.672 -1.639 -1.898", "O 1.520 -3.143 1.073", "O -2.039 0.569 -2.114", "O -0.029 1.250 -3.892", "H 0.108 -0.715 2.660", "H -1.537 1.475 1.144", "H 1.524 2.029 1.933", "H -0.709 0.847 5.023", "H -1.906 2.422 3.853", "H 0.315 2.779 4.320", "H 0.878 0.121 -3.407", "H 1.580 -2.947 0.028", "H 0.346 2.121 -3.686", "H 0.923 -3.902 1.212", "H 1.067 -2.318 1.457", "H -1.861 0.893 -1.200", "H -3.000 0.587 -2.239", "H -1.289 -0.848 -2.042", "H -0.823 1.161 -3.313"], "the products' complex": ["O 2.173 0.844 -1.767", "Si 0.693 1.149 -1.168", "O -0.359 1.335 -2.386", "O 0.781 2.469 -0.231", "Si 3.109 -1.614 1.023", "O -2.016 0.553 0.680", "P -0.893 -0.542 0.812", "O -0.296 -0.328 2.238", "O -1.349 -1.935 0.608", "O 0.227 -0.148 -0.228", "O -2.781 -2.171 -1.774", "O 1.136 1.868 2.430", "O -2.888 0.514 -1.787", "H 2.288 0.128 -2.410", "H -1.313 1.110 -2.254", "H 0.965 2.352 0.732", "H 1.918 -2.356 1.498", "H 2.991 -0.182 1.384", "H 4.321 -2.179 1.670", "H -2.472 0.589 -0.222", "H 0.235 0.518 2.380", "H 3.234 -1.757 -0.446", "H -2.305 -2.208 -0.912", "H -3.615 -2.643 -1.624", "H 2.060 1.661 2.653", "H 0.850 2.529 3.083", "H -2.974 -0.472 -1.907", "H -3.722 0.916 -2.076"]}, "notes_on_the_results": {"doubts": ["For saddle 1: the surface is so flat that the vibrations don't confirm it as a saddle."]}, "run_times": ["search by a learned potential (OrbMol-v2) plus a model of solvation (28 atoms): 838 s on 32 vCPUs (AMD EPYC).", "convergence of saddles, with the descents to their ends, by B3LYP-D4 in C-PCM water, in PySCF, 6 runs (28 atoms): 469 to 1,762 s each on 16 vCPUs (AMD EPYC).", "relaxation of the lowest candidates by B3LYP-D4 in C-PCM water, in PySCF, 4 runs (28 atoms): 218 to 592 s each on 16 vCPUs (AMD EPYC, Intel Xeon).", "vibrations by B3LYP-D4 in C-PCM water, in PySCF, 6 runs (28 atoms): 488 to 1,088 s each on 32 vCPUs (AMD EPYC, Intel Xeon).", "def2-TZVPD single points in PySCF, in four functionals in SMD water, and in ωB97M-V also in C-PCM and a vacuum, 9 runs (28 atoms): 522 to 766 s each on 8 vCPUs (AMD EPYC, Intel Xeon).", "search by a learned potential (OrbMol-v2) plus a model of solvation, 4 runs (11 to 17 atoms): 36 to 428 s each on 16 vCPUs (AMD EPYC, Intel Xeon).", "relaxation of the lowest candidates by B3LYP-D4 in C-PCM water, in PySCF, 5 runs (5 to 17 atoms): 15 to 276 s each on 4 vCPUs (AMD EPYC, Intel Xeon).", "vibrations by B3LYP-D4 in C-PCM water, in PySCF, 3 runs (5 to 11 atoms): 13 to 167 s each on 4 vCPUs (AMD EPYC).", "vibrations by B3LYP-D4 in C-PCM water, in PySCF, 3 runs (14 to 17 atoms): 196 to 213 s each on 16 vCPUs (AMD EPYC).", "def2-TZVPD single points in PySCF, in four functionals in SMD water, and in ωB97M-V also in C-PCM and a vacuum, 6 runs (5 to 17 atoms): 30 to 293 s each on 4 vCPUs (AMD EPYC, Intel Xeon).", "search by a learned potential (OrbMol-v2) plus a model of solvation, 2 runs (5 to 8 atoms): 16 to 161 s each on 4 vCPUs (AMD EPYC).", "relaxation of the lowest candidates by B3LYP-D4 in C-PCM water, in PySCF (14 atoms): 173 s on 8 vCPUs (Intel Xeon)."]}